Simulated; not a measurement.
{"formula": "LiHSeO3", "space_group": "P2_12_12_1", "property": "second-order optical susceptibility", "method": {"name": "r²SCAN perturbation theory to third order, for the electrons at low frequency with the ions held", "program": "The DFT code, with our own scripts for the figures over directions", "known_error": "In our tests on 17 crystals with gaps over 1.5 eV in r²SCAN, a main entry was typically 15% from the one measured with infrared light and at worst 3 times it, in NaNO₂, and small entries were far rougher."}, "notes": ["The response has local fields but no excitons, and keeps r²SCAN's own gap, which is about 5.0 eV on its k-mesh, though a mesh can miss the band edges.", "d is half of χ⁽²⁾, in Voigt's notation with x, y and z along a, b and c. Symmetry, and Kleinman's at low frequency, gives the entries that aren't listed, and all change sign in the inverted crystal.", "A powder's d is Kurtz and Perry's root mean square over orientations, which ignores phase matching. The largest d is a size, without its sign.", "Miller's ratio is the powder's d over the cube of the mean linear susceptibility.", "The groups that contain hydrogen are held in one orientation here. In a real crystal such groups often turn or are disordered, which can average their share of the effect away.", "The remaining notes are on the crystal's structure and ground state.", "The gap in r²SCAN is typically 20 to 30% too narrow, by our tests."], "values": {"powder_d_pm_per_V": 0.3, "largest_d_with_pump_and_harmonic_polarised_alike_pm_per_V": 0.41, "light_polarised_for_that_d": "at θ = 55° from z and φ = 45° from x", "d_pm_per_V": {"d14": 0.35}, "refractive_indices_for_light_polarised": {"along a": 1.579, "along b": 1.66, "along c": 1.649}, "miller_ratio_pm_per_V": 0.066}, "structure": {"cell": {"a": 5.058, "b": 5.223, "c": 11.191}, "sites": [["Li", "4a", 0.0067, 0.0666, 0.1671], ["H", "4a", 0.0174, 0.0626, 0.5803], ["Se", "4a", 0.1182, 0.4845, 0.6027], ["O", "4a", 0.1424, 0.4135, 0.1929], ["O", "4a", 0.1808, 0.1437, 0.6155], ["O", "4a", 0.2366, 0.5422, 0.4658]], "relaxed_in": "r²SCAN", "starting_structure": "a calculated one from the Materials Project"}, "ground_state": {"method": "r²SCAN", "program": "dft", "energy_above_hull_meV_per_atom": 0, "magnetic_order": "none"}, "run_times": {"this_property": ["r²SCAN DFPT Raman tensors and χ⁽²⁾ with their ground state (24 atoms, 18 k-points, 32-point k-mesh for the density and further k-points of its own for the field's response): 33 s on 16 vCPUs (AMD EPYC)."]}}